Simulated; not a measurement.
{"formula": "InSbS", "space_group": "C2/m", "property": "point defect", "of": {"defect": "S vacancy"}, "method": {"name": "DD-RSH-CAM supercell at one k-point, with the atoms held where r²SCAN+rVV10 left them after a search in PBEsol, and corrected for its size", "program": "Our DFT code for the hybrid's energies, with VASP 6.6.1 for the search and the defect's orbitals, our DFT code for the band gap and the permittivities, and pydefect 0.10.1 for the correction", "known_error": "Seven anion vacancies' levels were 0.2 eV from measured ones on average. Those checks against measurement, and any on this hybrid's levels in the notes, took its energies from VASP, and weren't repeated with our DFT code's, which are used here."}, "notes": ["Charges from +2 to −2 were calculated, in a supercell of 48 atoms whose images lie 11.2 Å apart. There, at one mean-value k-point, away from Γ, VASP relaxed 15 defect structures with PBEsol, and then, with r²SCAN+rVV10, the best at each charge that the defect held. A relaxation stops, often at its first step in the second functional, once it is predicted to gain under 4 meV more in the first or 8 meV in the second, and that gain is counted. One that runs out of steps may have up to 50 meV left. The size correction (after Kumagai and Oba) uses a static permittivity of 7.8 to 12.8 by axis.", "The remaining notes are on the crystal's structure and ground state.", "Without spin–orbit coupling, a narrow gap in r²SCAN+rVV10 of a compound of Sb, Te, Hg or Tl can be too wide as well as too narrow."], "caution": "Some of these results are doubtful; see the notes after them.", "values": {"host_band_gap_eV": 1.53, "stable_charges": [0, -2], "further_charges_may_be_stable": true, "transition_levels": [{"charges": "0/-2", "above_valence_band_eV": 1.34, "below_conduction_band_eV": 0.18}]}, "structure": {"cell": {"a": 12.235, "b": 3.984, "c": 7.87, "beta": 112.81}, "sites": [["In", "4i", 0.176, 0, 0.1063], ["Sb", "4i", 0.1584, 0, 0.448], ["S", "4i", 0.3891, 0, 0.1122]], "relaxed_in": "r²SCAN+rVV10", "starting_structure": "a calculated one from the Alexandria database"}, "ground_state": {"method": "r²SCAN+rVV10", "program": "our DFT code", "energy_above_hull_meV_per_atom": 57, "magnetic_order": "none"}, "notes_on_the_results": {"notes": ["VASP then ran DD-RSH-CAM on five of the defect's structures and on the perfect cell, with the atoms held. Those are the states that were stable in r²SCAN or might become so, and the hybrid hasn't tested any other charge. The valence-band top is the perfect cell's highest level, moved by r²SCAN's step from its k-point to the true top, and the gap of 1.5 eV is DD-RSH-CAM's by our DFT code. These values leave out spin–orbit coupling, which narrows the ground state's gap by 0.06 eV. DD-RSH-CAM's share of exact exchange falls from 100% at short range to 12% at long range, which is the inverse of the crystal's electronic permittivity, and is half way between at 0.4 Å. Our DFT code then ran each of VASP's DD-RSH-CAM supercells again, with its own PAW files, starting from VASP's spins, and sought no other spin. The hybrid's energies and forces, the potentials for its size corrections and the perfect cell's levels are all our DFT code's. VASP's runs give only the shapes and heights of the defect's orbitals, which decide whether a state counts, and the atoms' shares of the spin.", "A charge of +1 or +2 isn't counted, since its last carriers may belong to the host, and stay near the defect only in so small a cell. But it may be a real state of the defect.", "As the Fermi level rises through the gap, the defect's charge seems to go from +2 to +1, then 0, then −2. (+2/+1) isn't settled, and came out 0.10 eV above the valence-band top and 1.42 eV below the conduction-band bottom. (+1/0) isn't settled, and came out 0.13 eV above the valence-band top and 1.39 eV below the conduction-band bottom. (0/−2) lies 1.34 eV above the valence-band top and 0.18 eV below the conduction-band bottom. It takes more than one electron at once, but there the charge −1 lies 0.04 eV higher, so near that a negative U isn't shown.", "Counting from the valence-band top, the study from r²SCAN+rVV10's energies, in HSE06's gap of 1.4 eV, has (0/−1) at 1.13 eV; (−1/−2) at 1.15 eV. That puts (0/−1) 0.28 eV and (−1/−2) 0.26 eV below HSE06's conduction-band bottom.", "At a charge of 0, its 3 nearest In (at first 2.55 to 2.59 Å away) move about 0.25 Å inwards. At a charge of +1, with one unpaired electron and 57% of the atoms' spin on two Sb and two In, its 3 nearest In (at first 2.55 to 2.59 Å away) move by up to 0.8 Å outwards and 0.4 Å inwards. At a charge of −2, its 3 nearest In (at first 2.55 to 2.59 Å away) move by 0.1 to 0.5 Å inwards. At a charge of +2, its 3 nearest In (at first 2.55 to 2.59 Å away) move by 0.4 to 0.6 Å outwards.", "That near the valence-band top, and at so high a charge, (+2/+1) may not lie in the gap at all, given the error of the correction for the cell's size. That near the conduction-band bottom, and at so high a charge, (0/−2) may not lie in the gap at all, given the error of the correction for the cell's size.", "The remaining notes are on the crystal's structure and ground state.", "The crystal lies 57 meV per atom above another structure of this formula, one from our own calculations in space group Pnma."]}, "run_times": {"this_property": ["Our DFT code, r²SCAN DFPT permittivity and Born charges with their ground state (6 atoms, 108 k-points, further k-points of its own for the field's response): 33 s on 16 vCPUs (AMD EPYC).", "Our DFT code, RPA@r²SCAN dielectric matrix at one q-point with its ground state (6 atoms, 3 k-points, 738 empty bands, 150 eV screening cutoff): 32 s on 16 vCPUs (Intel Xeon).", "Our DFT code, DD-RSH-CAM single point (6 atoms, 108 k-points): 2.3 min on 16 vCPUs (Intel Xeon).", "Our DFT code, DD-RSH-CAM's screened stand-in single point with band energies (6 atoms, 108 k-points, bands at 5 k-points): 2.3 min on 16 vCPUs (AMD EPYC).", "Our DFT code, r²SCAN single point, 2 runs (6 atoms): 3 s (60 k-points) and 10 s (240 k-points) on 4 vCPUs.", "Our DFT code, r²SCAN single point with band energies (6 atoms, 60 k-points, bands at 114 k-points): 4 s on 16 vCPUs (AMD EPYC).", "Our DFT code, r²SCAN single point with band energies, 4 runs (6 atoms): from 3 s (60 k-points, bands at 11 k-points) to 12 s (108 k-points, bands at 4 k-points) on 4 vCPUs, summing to 24 s.", "Our DFT code, HSE06 single point with band energies (6 atoms, 108 k-points, bands at 5 k-points): 82 s on 16 vCPUs (AMD EPYC).", "Our DFT code, r²SCAN DFPT Γ-point phonons, permittivity and Born charges with their ground state (6 atoms, 108 k-points, further k-points of its own for the field's response): 32 s on 16 vCPUs (AMD EPYC).", "pydefect, finite-size charge corrections, 24 runs: 2 to 4 s each on 4 vCPUs, summing to 54 s.", "Our DFT code, DD-RSH-CAM single point of a supercell, 6 runs (1 k-point): from 76 s (47 atoms) to 8.6 min (47 atoms, spin-polarised) on 4 vCPUs (Intel Xeon), summing to 23 min.", "Its runs, timed or not, include those on the perfect crystal, and the semilocal search for the defect's structures."]}}